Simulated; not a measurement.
{"material": "amorphous Ge₀.₆Zr₀.₄O₂ on monolayer WS₂", "family": "amorphous insulators on monolayer channels", "design": {"channel": "WS2", "host": "Ge", "guest": "Zr", "share": 0.4, "nitrogen": 0}, "what": "one periodic stack of amorphous Ge₀.₆Zr₀.₄O₂ and monolayer WS₂, with two interfaces", "formula": "W12Zr16Ge24H8O84S24", "method": "A stack is periodic, with one perfect trigonal prismatic sheet of 12 formula units between the two faces of a film of the insulator. The film was melted and quenched alone by the learned potential PET-MAD, with every mass set to 25 u, and four hydrogens on each face, which extra anions balance (two H₂O in an oxide). Restraints kept it within 21 Å, the anions apart, and each hydrogen on an anion near its face. That potential, with D3's dispersion, laid the sheet on the film and set the stack's height. Then r²SCAN+rVV10 relaxed its atoms for up to about eight steps at Γ, and r²SCAN at one other k-point lined up the sheet and the film's middle by the potentials at their atoms. The insulator's edges are medians over 6 cells of the glass alone, which PET-MAD quenched and r²SCAN relaxed. They are from PBE0 with 1/ε∞ of exact exchange, in one snapshot of PET-MAD's zero-point and 300 K vibrations. The sheet is cut from the 2H crystal, as r²SCAN+rVV10 relaxes that. Its edges are the free sheet's in HSE06, each moved as spin–orbit coupling moves r²SCAN's. The code is our DFT code, but for the crystal, the spin–orbit shifts and the glass's ε∞, which are VASP's.", "check_against_measurements": {"summary": "This method failed its check, against 20 barriers for holes by photoemission on MoS₂ and WS₂ of one or more layers. A change of insulator was 1.31 eV off (root mean square), where 0.5 was allowed and predicting no change gives 1.28. The values were 1.0 eV off, and the worst, one each of TiO₂ and ZnO, 2.5 eV. Three changes of channel on silica were 0.95 eV off, against 0.57. Six conduction edges by internal photoemission were from 0.4 eV too low to 1.4 eV too high. These figures are from before hydrogen was tethered to the anions in the melt. The channel's gap, which the barrier for electrons subtracts, is unchecked, as are the density, the permittivity and the bonds.", "properties": {}}, "caveats": ["The barriers rest on the dipoles of the film's faces, which the potential and the assumed amount of hydrogen set, and the standard errors leave that out. The potential feels no long-range field, and nothing keeps a film unpolarised. So a stack's barriers are for the film's middle, between faces whose own can differ by 2 eV. An insulator that is grown on a sheet may meet it quite differently, and its screening of the sheet's gap isn't included.", "A stack has a gap if r²SCAN gives it over 0.3 eV at its one k-point. The others are averaged in, and the mean is unsound if they are the majority.", "By our own rule, a cell is partly crystallised if its cations' strongest Bragg peak is over half a perfect crystal's. Glassy ones have 0.15 to 0.4 of it, and some lie between.", "The hybrid's gaps of these glasses can miss those of real films by about 2 eV either way. Silica's is 9.9 eV against a measured 8.9 (Afanas'ev and Stesmans, 2000).", "The quick quench leaves defects in some films, such as molecules of water, or silicon with under four anions."], "this_stack": {"electron_barrier_ev": 2.332, "hole_barrier_ev": 1.912, "r2scan_gap_at_one_k_point_ev": 0.009}, "mean_of_all_stacks": {"electron_barrier_ev": 1.035, "hole_barrier_ev": 3.21, "percent_with_a_gap": 93.75}, "partly_crystallised": false, "strongest_bragg_peak_of_the_cations": 0.257, "closest_pair_across_without_hydrogen": {"atoms": "S–O", "angstrom": 2.74}, "hydrogens_on_no_anion": 0, "oxygens_with_two_or_more_hydrogens": 1, "quench_ps": 15.6, "structure_from_learned_potential": {"lattice_angstrom": [[10.97, 0.0, 0.0], [-5.485, 9.5, 0.0], [0.0, 0.0, 27.473]], "sites_fractional": [["W", 0.1448, 0.641, 0.0541], ["S", 0.8126, 0.3088, 0.9956], ["S", 0.8098, 0.3052, 0.1085], ["W", 0.3118, 0.9743, 0.0531], ["S", 0.9796, 0.641, 0.997], ["S", 0.9774, 0.6403, 0.1107], ["W", 0.145, 0.1408, 0.0533], ["S", 0.8117, 0.8073, 0.9972], ["S", 0.8124, 0.8082, 0.1103], ["W", 0.3105, 0.4738, 0.054], ["S", 0.9785, 0.1403, 0.9965], ["S", 0.9784, 0.1417, 0.1099], ["W", 0.4784, 0.8077, 0.0533], ["S", 0.1457, 0.4756, 0.997], ["S", 0.143, 0.4734, 0.1106], ["W", 0.4784, 0.3079, 0.0537], ["S", 0.1443, 0.9738, 0.9965], ["S", 0.1454, 0.9745, 0.11], ["W", 0.645, 0.6408, 0.0539], ["S", 0.3121, 0.3083, 0.9972], ["S", 0.3113, 0.3074, 0.1105], ["W", 0.8117, 0.9743, 0.0533], ["S", 0.477, 0.639, 0.9974], ["S", 0.4782, 0.6415, 0.1105], ["W", 0.6446, 0.1402, 0.0521], ["S", 0.3112, 0.8065, 0.9966], ["S", 0.3125, 0.8086, 0.1103], ["W", 0.8123, 0.4745, 0.0533], ["S", 0.4778, 0.1421, 0.996], ["S", 0.4797, 0.1412, 0.1096], ["W", 0.9788, 0.8069, 0.0535], ["S", 0.645, 0.4748, 0.9973], ["S", 0.6459, 0.4743, 0.1105], ["W", 0.9784, 0.3075, 0.0529], ["S", 0.6452, 0.9728, 0.9961], ["S", 0.6453, 0.9755, 0.1096], ["O", 0.3329, 0.447, 0.6837], ["Ge", 0.7025, 0.5564, 0.3167], ["Ge", 0.2708, 0.9092, 0.6391], ["O", 0.8686, 0.9543, 0.642], ["O", 0.5232, 0.5121, 0.3198], ["Zr", 0.8674, 0.5475, 0.4199], ["O", 0.9764, 0.133, 0.8194], ["O", 0.7704, 0.3171, 0.4269], ["O", 0.2977, 0.4708, 0.3605], ["O", 0.035, 0.6606, 0.3792], ["Zr", 0.8074, 0.9217, 0.338], ["O", 0.4263, 0.5568, 0.8514], ["O", 0.2722, 0.2185, 0.3172], ["O", 0.552, 0.0285, 0.4175], ["O", 0.7588, 0.3642, 0.7682], ["O", 0.474, 0.4477, 0.4998], ["O", 0.6945, 0.0711, 0.6259], ["O", 0.0397, 0.2883, 0.726], ["Zr", 0.6499, 0.6115, 0.8771], ["O", 0.611, 0.8124, 0.313], ["O", 0.7893, 0.2899, 0.5243], ["O", 0.9924, 0.2577, 0.6308], ["Zr", 0.7361, 0.236, 0.3536], ["O", 0.8566, 0.3402, 0.2958], ["Zr", 0.1403, 0.741, 0.3182], ["O", 0.7376, 0.6113, 0.4398], ["Ge", 0.834, 0.7965, 0.6148], ["O", 0.7511, 0.0737, 0.4656], ["O", 0.9774, 0.7855, 0.4655], ["Ge", 0.8627, 0.0955, 0.614], ["O", 0.9585, 0.9947, 0.4711], ["Zr", 0.1889, 0.3995, 0.6096], ["Ge", 0.4289, 0.305, 0.4622], ["O", 0.4309, 0.1487, 0.5683], ["O", 0.2268, 0.2447, 0.5907], ["O", 0.2747, 0.0664, 0.652], ["Ge", 0.0815, 0.1979, 0.7674], ["O", 0.6148, 0.4792, 0.7183], ["O", 0.2658, 0.1493, 0.842], ["O", 0.5867, 0.8372, 0.808], ["O", 0.6907, 0.7852, 0.4999], ["Zr", 0.2153, 0.484, 0.7271], ["O", 0.7153, 0.4882, 0.2591], ["O", 0.821, 0.6379, 0.9092], ["O", 0.5377, 0.0094, 0.5121], ["O", 0.2507, 0.1837, 0.4694], ["Ge", 0.1221, 0.048, 0.3187], ["O", 0.4312, 0.7233, 0.5076], ["O", 0.0179, 0.2915, 0.4772], ["Ge", 0.3544, 0.2093, 0.6102], ["O", 0.1107, 0.451, 0.5543], ["O", 0.0471, 0.7169, 0.8488], ["Ge", 0.9139, 0.5063, 0.7458], ["O", 0.7974, 0.1001, 0.3522], ["Ge", 0.8586, 0.9442, 0.8283], ["O", 0.0374, 0.9969, 0.3769], ["O", 0.1541, 0.315, 0.9032], ["Ge", 0.29, 0.0986, 0.784], ["O", 0.6178, 0.9834, 0.7285], ["O", 0.1238, 0.7729, 0.6677], ["O", 0.5004, 0.3945, 0.8904], ["O", 0.5377, 0.1399, 0.3319], ["O", 0.7493, 0.4587, 0.357], ["Zr", 0.5379, 0.5468, 0.6541], ["O", 0.9977, 0.5994, 0.5861], ["Ge", 0.3753, 0.371, 0.3513], ["O", 0.3567, 0.8387, 0.3421], ["O", 0.5896, 0.2078, 0.6862], ["Zr", 0.4238, 0.6804, 0.3396], ["Zr", 0.1413, 0.9968, 0.4392], ["O", 0.9343, 0.6712, 0.7589], ["O", 0.3295, 0.7546, 0.8585], ["O", 0.2448, 0.6277, 0.2943], ["Ge", 0.8636, 0.468, 0.2559], ["Ge", 0.8134, 0.7942, 0.4559], ["Ge", 0.0414, 0.5974, 0.6457], ["O", 0.795, 0.6863, 0.6662], ["O", 0.0623, 0.3311, 0.2492], ["O", 0.8136, 0.7321, 0.3275], ["Ge", 0.3846, 0.0081, 0.5296], ["O", 0.1592, 0.1004, 0.7473], ["Ge", 0.6672, 0.1841, 0.4748], ["Zr", 0.7721, 0.7028, 0.7414], ["O", 0.3441, 0.7002, 0.7537], ["Zr", 0.569, 0.8624, 0.4577], ["O", 0.1639, 0.5418, 0.6601], ["Zr", 0.5132, 0.6205, 0.5348], ["O", 0.6961, 0.6286, 0.8106], ["O", 0.2327, 0.9182, 0.4932], ["O", 0.659, 0.6886, 0.5943], ["O", 0.5842, 0.7076, 0.7134], ["O", 0.0786, 0.5418, 0.7695], ["O", 0.1727, 0.929, 0.2997], ["O", 0.0087, 0.6312, 0.2659], ["O", 0.4548, 0.7319, 0.4081], ["Ge", 0.5887, 0.0516, 0.6748], ["O", 0.8808, 0.4102, 0.1975], ["O", 0.2336, 0.363, 0.7896], ["Ge", 0.5295, 0.8076, 0.7466], ["O", 0.8566, 0.8977, 0.7657], ["Ge", 0.4772, 0.7367, 0.857], ["O", 0.9893, 0.5557, 0.4873], ["O", 0.4591, 0.3389, 0.4001], ["O", 0.4631, 0.2325, 0.7736], ["Zr", 0.3007, 0.3432, 0.8564], ["O", 0.9547, 0.8173, 0.5696], ["O", 0.2603, 0.8661, 0.5758], ["Ge", 0.6041, 0.3201, 0.7336], ["Ge", 0.4298, 0.003, 0.3707], ["Ge", 0.9117, 0.1144, 0.4923], ["O", 0.4211, 0.9114, 0.6603], ["O", 0.2873, 0.0079, 0.3951], ["O", 0.7448, 0.8579, 0.4105], ["O", 0.4015, 0.5478, 0.5981], ["O", 0.8999, 0.4835, 0.6825], ["O", 0.5129, 0.2074, 0.4784], ["O", 0.5003, 0.3635, 0.6302], ["Zr", 0.0596, 0.7451, 0.5318], ["Ge", 0.9723, 0.3988, 0.513], ["O", 0.6054, 0.7667, 0.9007], ["O", 0.8752, 0.0649, 0.5529], ["Zr", 0.2017, 0.7429, 0.8043], ["O", 0.276, 0.9345, 0.7796], ["O", 0.975, 0.0328, 0.2891], ["H", 0.1909, 0.5332, 0.2812], ["H", 0.9867, 0.3145, 0.2722], ["H", 0.0729, 0.2495, 0.2541], ["H", 0.9414, 0.3698, 0.2024], ["H", 0.524, 0.3226, 0.8967], ["H", 0.0583, 0.2564, 0.8925], ["H", 0.9138, 0.665, 0.8959], ["H", 0.9701, 0.7029, 0.8275]]}, "structure_after_r2scan": {"lattice_angstrom": [[10.97, 0.0, 0.0], [-5.485, 9.5, 0.0], [0.0, 0.0, 27.473]], "sites_fractional": [["W", 0.1046, 0.6044, 0.0609], ["S", 0.7718, 0.2715, 0.0025], ["S", 0.7694, 0.2688, 0.116], ["W", 0.2709, 0.9375, 0.06], ["S", 0.9392, 0.6042, 0.0037], ["S", 0.9375, 0.6048, 0.1174], ["W", 0.1051, 0.1047, 0.06], ["S", 0.7715, 0.7713, 0.0033], ["S", 0.7715, 0.7714, 0.1171], ["W", 0.2705, 0.4373, 0.0603], ["S", 0.9386, 0.1047, 0.003], ["S", 0.938, 0.1043, 0.117], ["W", 0.4383, 0.7708, 0.0599], ["S", 0.1048, 0.4387, 0.0035], ["S", 0.1039, 0.4368, 0.1176], ["W", 0.4385, 0.2713, 0.0603], ["S", 0.1044, 0.9376, 0.0029], ["S", 0.1047, 0.9377, 0.117], ["W", 0.6047, 0.6049, 0.0602], ["S", 0.2723, 0.2716, 0.0034], ["S", 0.2713, 0.2707, 0.1173], ["W", 0.7711, 0.9375, 0.0599], ["S", 0.4371, 0.6033, 0.0032], ["S", 0.4379, 0.6045, 0.1172], ["W", 0.6043, 0.104, 0.0593], ["S", 0.2705, 0.7702, 0.0033], ["S", 0.2724, 0.7719, 0.1173], ["W", 0.7717, 0.4376, 0.0602], ["S", 0.4371, 0.1046, 0.0028], ["S", 0.4383, 0.104, 0.1167], ["W", 0.9382, 0.7708, 0.06], ["S", 0.6053, 0.438, 0.0036], ["S", 0.6053, 0.4382, 0.1174], ["W", 0.9381, 0.2712, 0.06], ["S", 0.6045, 0.9368, 0.0026], ["S", 0.6047, 0.9379, 0.1167], ["O", 0.3464, 0.4603, 0.6803], ["Ge", 0.7131, 0.5636, 0.3157], ["Ge", 0.2819, 0.9143, 0.6395], ["O", 0.8916, 0.9757, 0.6403], ["O", 0.5348, 0.5236, 0.318], ["Zr", 0.8869, 0.5648, 0.4195], ["O", 0.9797, 0.1431, 0.8121], ["O", 0.8037, 0.338, 0.4263], ["O", 0.3093, 0.4841, 0.3596], ["O", 0.0509, 0.6783, 0.3767], ["Zr", 0.8237, 0.9333, 0.3358], ["O", 0.4299, 0.5587, 0.8446], ["O", 0.2862, 0.2333, 0.3153], ["O", 0.5739, 0.047, 0.4086], ["O", 0.7656, 0.3687, 0.7661], ["O", 0.4809, 0.472, 0.4962], ["O", 0.7005, 0.0728, 0.6249], ["O", 0.0548, 0.2943, 0.7161], ["Zr", 0.6473, 0.6082, 0.8755], ["O", 0.6253, 0.8217, 0.3104], ["O", 0.8198, 0.3105, 0.5276], ["O", 0.9942, 0.2792, 0.6169], ["Zr", 0.7439, 0.2477, 0.3553], ["O", 0.8742, 0.3546, 0.2993], ["Zr", 0.1536, 0.753, 0.3154], ["O", 0.7521, 0.6281, 0.4343], ["Ge", 0.846, 0.8133, 0.6134], ["O", 0.7693, 0.0976, 0.4636], ["O", 0.9893, 0.7949, 0.464], ["Ge", 0.8707, 0.1067, 0.6102], ["O", 0.9743, 0.0083, 0.469], ["Zr", 0.2041, 0.4133, 0.609], ["Ge", 0.452, 0.3279, 0.4617], ["O", 0.4276, 0.1601, 0.5592], ["O", 0.2322, 0.2511, 0.5927], ["O", 0.296, 0.0769, 0.6495], ["Ge", 0.0867, 0.2016, 0.7602], ["O", 0.6251, 0.4855, 0.716], ["O", 0.2655, 0.1543, 0.8376], ["O", 0.5938, 0.8423, 0.8077], ["O", 0.701, 0.7996, 0.4952], ["Zr", 0.2287, 0.4935, 0.7253], ["O", 0.7247, 0.4907, 0.259], ["O", 0.811, 0.6271, 0.911], ["O", 0.5513, 0.0371, 0.5062], ["O", 0.2786, 0.1908, 0.4695], ["Ge", 0.1397, 0.0616, 0.3182], ["O", 0.4512, 0.7593, 0.5059], ["O", 0.0417, 0.3016, 0.4826], ["Ge", 0.3658, 0.219, 0.6073], ["O", 0.1538, 0.4912, 0.5515], ["O", 0.0502, 0.7126, 0.8495], ["Ge", 0.9212, 0.51, 0.7436], ["O", 0.8045, 0.1073, 0.3458], ["Ge", 0.8659, 0.9559, 0.8246], ["O", 0.0535, 0.0087, 0.3757], ["O", 0.1593, 0.3268, 0.9018], ["Ge", 0.2944, 0.1027, 0.7804], ["O", 0.628, 0.9917, 0.7289], ["O", 0.1298, 0.7796, 0.6657], ["O", 0.4943, 0.3925, 0.8882], ["O", 0.5504, 0.1617, 0.3281], ["O", 0.7608, 0.4713, 0.3575], ["Zr", 0.5513, 0.558, 0.6509], ["O", 0.0053, 0.6026, 0.5839], ["Ge", 0.3879, 0.3838, 0.3504], ["O", 0.373, 0.8537, 0.336], ["O", 0.5997, 0.2147, 0.6835], ["Zr", 0.4346, 0.6915, 0.3378], ["Zr", 0.1588, 0.0077, 0.4389], ["O", 0.9449, 0.6763, 0.7571], ["O", 0.3323, 0.757, 0.8561], ["O", 0.2537, 0.6342, 0.2922], ["Ge", 0.8748, 0.4725, 0.2562], ["Ge", 0.8269, 0.8083, 0.453], ["Ge", 0.0482, 0.6031, 0.6439], ["O", 0.8027, 0.6987, 0.664], ["O", 0.072, 0.3342, 0.2493], ["O", 0.8232, 0.7429, 0.322], ["Ge", 0.3912, 0.0055, 0.5307], ["O", 0.1674, 0.1054, 0.7417], ["Ge", 0.6996, 0.2198, 0.4781], ["Zr", 0.7809, 0.7068, 0.7402], ["O", 0.3522, 0.7075, 0.7526], ["Zr", 0.5865, 0.8878, 0.4543], ["O", 0.173, 0.551, 0.6589], ["Zr", 0.5231, 0.6438, 0.5326], ["O", 0.7088, 0.6367, 0.8103], ["O", 0.2436, 0.9201, 0.492], ["O", 0.671, 0.7095, 0.5918], ["O", 0.5936, 0.7149, 0.7129], ["O", 0.085, 0.5421, 0.7669], ["O", 0.1871, 0.9427, 0.2961], ["O", 0.0154, 0.6409, 0.2649], ["O", 0.4692, 0.7519, 0.4051], ["Ge", 0.5987, 0.0574, 0.6748], ["O", 0.8968, 0.41, 0.1997], ["O", 0.2358, 0.3651, 0.785], ["Ge", 0.5382, 0.8143, 0.7461], ["O", 0.863, 0.9029, 0.7633], ["Ge", 0.4787, 0.737, 0.8549], ["O", 0.0071, 0.5686, 0.4859], ["O", 0.4704, 0.352, 0.3986], ["O", 0.4695, 0.2345, 0.7709], ["Zr", 0.2979, 0.346, 0.8531], ["O", 0.9683, 0.8271, 0.5695], ["O", 0.2757, 0.8705, 0.5758], ["Ge", 0.6112, 0.325, 0.7314], ["Ge", 0.4437, 0.0181, 0.3652], ["Ge", 0.9242, 0.1238, 0.4928], ["O", 0.4309, 0.9146, 0.6609], ["O", 0.3005, 0.0163, 0.3922], ["O", 0.7627, 0.8775, 0.4074], ["O", 0.4152, 0.5603, 0.5955], ["O", 0.9062, 0.4899, 0.6803], ["O", 0.5714, 0.2726, 0.4761], ["O", 0.5128, 0.3743, 0.626], ["Zr", 0.0687, 0.7522, 0.5309], ["Ge", 0.0034, 0.4199, 0.5153], ["O", 0.5984, 0.757, 0.9009], ["O", 0.8655, 0.0528, 0.5503], ["Zr", 0.2018, 0.7441, 0.8028], ["O", 0.2758, 0.9362, 0.7782], ["O", 0.9933, 0.0478, 0.2873], ["H", 0.1993, 0.5381, 0.2803], ["H", 0.9996, 0.3226, 0.2729], ["H", 0.0747, 0.2478, 0.2537], ["H", 0.9601, 0.3727, 0.206], ["H", 0.515, 0.3181, 0.8937], ["H", 0.0598, 0.2734, 0.8952], ["H", 0.9049, 0.6498, 0.9007], ["H", 0.9696, 0.7012, 0.8311]]}, "definitions": "The barrier for holes is the channel's valence edge less the insulator's, and that for electrons is the insulator's conduction edge less the channel's. By our own rule, the glass's valence edge passes over one filled level for every 20 anions, which in oxides usually puts it 0.2 to 0.7 eV under the highest, and with nitrogen can put it further. Its conduction edge passes over up to as many empty levels that are spread over fewer than ten atoms.", "run_times": ["r²SCAN and HSE06 on the channel in our DFT code, 2 runs (3 to 12 atoms): 22 to 28 s each on 16 vCPUs (AMD EPYC, Intel Xeon).", "melt, quench and vibrations of the glass with PET-MAD, 6 runs (105 atoms): 1,312 to 3,438 s each on 4 vCPUs (AMD EPYC, Intel Xeon).", "r²SCAN relaxation of the glass in our DFT code, 6 runs (105 atoms): 125 to 722 s each on 16 vCPUs (AMD EPYC, Intel Xeon).", "levels of the glass in our DFT code, once with HSE06 and twice with dielectric-dependent PBE0, 6 runs (105 atoms): 249 to 643 s each on 16 vCPUs (AMD EPYC, Intel Xeon).", "melt and quench of the film with PET-MAD, 16 runs (132 atoms): 806 to 3,617 s each on 4 vCPUs (AMD EPYC, Intel Xeon).", "relaxation of the sheet on the film with PET-MAD and D3, 16 runs (168 atoms): 382 to 946 s each on 4 vCPUs (AMD EPYC, Intel Xeon).", "r²SCAN+rVV10 relaxation of the stack in our DFT code, 16 runs (168 atoms): 64 to 128 s each on 16 vCPUs (AMD EPYC, Intel Xeon)."]}